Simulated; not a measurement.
{"step": "AlH(CH3O)* → AlH* + CH3O*", "face": "Al₃Ta(110)", "about": "Part of a network of reactions for the thermal atomic layer deposition of Al3Ta on itself. The slab was cut from the crystal at rev-vdW-DF2's lattice (a = 3.846, c = 8.550 Å), and is 8.1 Å thick, with its lowest 57% of atoms held and Al outermost. In rev-vdW-DF2 it had the lowest surface energy of 23 endings of 9 low-index faces that aren't polar, each in its smallest cell, at chemical potentials midway between those of the film's equilibria with its two neighbouring solids. In rev-vdW-DF2's tests of this slab with Cl, CO and an adatom, a finer k-mesh than the energies' moved an energy of adsorption by up to 0.01 eV (0.7%), a wider cell (where the site was the same) by 0.01 eV (0.6%), and more held layers by 0.04 eV (2.3%), where the percentages are of those energies' mean size.", "method": "Plane-wave PAW DFT in our DFT code. rev-vdW-DF2 made the structures and vibrations, from starts that learned potentials proposed, and r²SCAN+rVV10, optB88-vdW and RPBE are single points on those structures. optB88-vdW is close kin to rev-vdW-DF2, so their agreement shows little, and RPBE has no dispersion, so it binds large fragments too weakly. A star marks what is adsorbed. Each fragment is alone in its cell on a clean face, where a film that grows is crowded and rough. Energies are electronic, with no zero-point energy unless they say so. The slab is Al66Ta18, with its lowest 48 atoms held, in a cell of 1.40 nm² by 25 Å, with a dipole correction. Its k-mesh is 2×2 shifted for structures and 3×3 for energies, which are extrapolated from a Gaussian smearing of 0.2 eV. Each energy had a search for lower electronic states. rev-vdW-DF2's also tested for a magnet, and the other methods have spin only where it found one. Wavenumbers are with the slab held still, so by the reduced mass the stretch of a bond to one of its atoms is too low, by up to about half where that atom is much the lighter. Reactants and products are each at their lowest found, and apart, from runs that aren't among those timed here. Atoms count as bonded within 1.22 times the sum of their covalent radii plus 0.1 Å, and hollows of different stacking aren't told apart.", "search": "The learned potential PET-MAD began 18 scans and 40 guesses with the bonds half made, and refined the lowest, which it also tried at 24 other places. Another learned potential climbed from 32 copies of the lowest tops. DFT tried 3 of the lowest paths, and a lower one may exist. Moves between sites and conformers are taken to be faster than the step. One calculator jumped between all these structures, which is the likely cause of any warning on its trajectory's energy.", "known_errors": ["Against 15 barriers of small molecules on Ru, Rh, Ir and NiAl, derived from measurements (three are those of functionals that match molecular beams, one of them RPBE), the mean absolute error was 0.41 eV (46% of the mean size) in rev-vdW-DF2, 0.50 (55%) in r²SCAN+rVV10, 0.35 (39%) in optB88-vdW and 0.16 (18%) in RPBE. On average rev-vdW-DF2 put the 7 from the gas 0.56 eV (77%) too low, the 5 splittings on the surface 0.29 eV (31%) too low and the 3 recombinations 0.28 eV (22%) too high. In rev-vdW-DF2, 29 differences between them of over 0.2 eV (0.87 on average) were 58% off, and 86% had the right sign. So rev-vdW-DF2 missed our pass mark (0.2 eV and 25%, with differences under 50% off and 85% right in sign). RPBE met it. Trends between faces are barely tested. No measured case had a halogen, a precursor or a large ligand, or was on Mo or a silicide.", "In all 26 whole reactions that were checked against tabulated enthalpies (of metal halides, carbonyls and RuO₄), all four methods put the way from the gaseous precursor to the film too far uphill, by a mean 1.6 to 1.9 eV a molecule (47% to 57% of the mean size). Their spread doesn't show this error, and how it's shared among the steps is unknown.", "A random 162 steps were searched again on PET-MAD alone, about three times as hard and from another seed. In rev-vdW-DF2 its top was over 0.1 eV lower (about 14% of a typical barrier) in 24, and that much higher in 11. Only 10 of the lower ones were converged saddles that lead to the products, and those were at most 0.5 eV lower.", "As a test of the program alone, VASP made r²SCAN+rVV10 single points on the same structures for 1099 steps of smaller fragments without spin. Its barriers differed from our DFT code's by a mean 0.004 eV (0.6% of their mean size), and by at most 0.03."], "outcome": "The top is a saddle that was converged on DFT's forces, with a negative curvature along its mode. DFT relaxations from its two sides gave the structures before and after it. Those could stop at 0.05 eV/Å, so either may be a shelf and no true minimum.", "top_above_the_reactants_eV": {"rev-vdW-DF2": 0.59, "r²SCAN+rVV10": 0.6, "optB88-vdW": 0.61, "RPBE": 0.6, "range": "0.02 eV, 3% of their mean size (0.02 eV without RPBE)"}, "reaction_energy_eV": {"rev-vdW-DF2": 0.62, "r²SCAN+rVV10": 0.78, "optB88-vdW": 0.63, "RPBE": 0.62, "range": "0.16 eV, 24% of their mean size (0.16 eV without RPBE)", "signs": "agree"}, "rates": {"about": "By transition-state theory, at kT/h over the highest in free energy of the top and the two sides, with no tunnelling, diffusion or count of equivalent paths. Where two fragments meet, a constant is per site, and is to be multiplied by both coverages. The adsorbate's atoms vibrate harmonically on a rigid slab, with imaginary modes and those under 50 cm⁻¹ raised to that, which understates the entropy of what is loosely bound.", "°C": [200, 300, 400], "forward": {"rev-vdW-DF2_zero_point_change_to_the_top_eV": -0.04, "rev-vdW-DF2_prefactor_over_the_top_at_300_°C_per_s": "2.4e+12", "log10_rate_constant_per_s": {"rev-vdW-DF2": [6.4, 7.5, 8.3], "r²SCAN+rVV10": [4.9, 6.4, 7.4], "optB88-vdW": [6.2, 7.3, 8.1], "RPBE": [6.4, 7.5, 8.2], "range": [1.5, 1.1, 0.9], "range_without_RPBE": [1.5, 1.1, 0.9]}}, "backward": {"rev-vdW-DF2_zero_point_change_to_the_top_eV": -0.01, "rev-vdW-DF2_prefactor_over_the_top_at_300_°C_per_s": "3.2e+12", "log10_rate_constant_per_s": {"rev-vdW-DF2": [12.8, 12.8, 12.8], "r²SCAN+rVV10": [13.0, 13.1, 13.1], "optB88-vdW": [12.7, 12.7, 12.7], "RPBE": [12.8, 12.8, 12.8], "range": [0.3, 0.4, 0.4], "range_without_RPBE": [0.3, 0.4, 0.4]}}}, "in_rev-vdW-DF2": {"apart": {"AlH(CH3O)*": "Al to 4 Al and 1 Ta; O to 1 Al", "AlH*": "Al to 5 Al; H to 1 Al", "CH3O*": "O to 2 Al"}, "along_the_path": {"before": {"eV_against_the_top_on_the_structures_mesh": -0.61, "parting_Al1–O6_Å": 1.86, "bonded": "Al to 4 Al and 1 Ta; O to 1 Al"}, "top": {"eV_against_the_top_on_the_structures_mesh": 0.0, "parting_Al1–O6_Å": 3.45, "bonded": "Al to 5 Al and 1 Ta; O to 2 Al"}, "after": {"eV_against_the_top_on_the_structures_mesh": -0.01, "parting_Al1–O6_Å": 3.73, "bonded": "Al to 5 Al; O to 2 Al"}}, "at_the_top": {"bonds_to_the_slab_Å": {"Al1–Al(s)": [2.55, 2.63, 2.68, 2.99, 3.07], "Al1–Ta(s)": [3.23], "O6–Al(s)": [1.9, 1.92]}, "own_bonds_Å": {"C2–H3": 1.1, "C2–H4": 1.1, "C2–H5": 1.1, "C2–O6": 1.44, "Al1–H7": 1.6}, "bader_charge_e": -1.12, "bader_charges_e": {"Al1": 0.52, "C2": 0.45, "H3": 0.02, "H4": 0.03, "H5": 0.0, "O6": -1.46, "H7": -0.67}, "work_function_eV": {"clean": 4.01, "with_it": 3.93}, "d_band_centre_of_the_bonded_atoms_when_clean_eV": 0.47, "largest_move_of_a_slab_atom_Å": 0.29, "wavenumbers_cm-1": "12 67 100 132 189 211 247 317 325 339 366 965 1123 1147 1411 1429 1438 1808 2909 2986 3014", "structure_Å": "Al1 0.00 0.00 1.16; C2 2.33 3.54 2.49; H3 3.38 3.83 2.69; H4 1.90 3.09 3.40; H5 1.75 4.43 2.21; O6 2.29 2.56 1.43; H7 -0.25 0.13 2.73; Ta(s) 2.19 0.06 -1.22; Al(s) -0.55 0.06 -1.34; Al(s) 0.89 2.31 0.13; Al(s) -1.82 -2.10 0.04; Al(s) -1.82 2.20 0.05; Al(s) 0.89 -2.19 0.00; Al(s) 3.62 2.22 0.11"}}, "notes": ["In r²SCAN+rVV10 the top lies below the reactants or the products, so the barrier is only the rise to the higher of those."], "doubts": ["Some of these results are doubtful; see the notes after them."], "notes_on_the_results": {"doubts": ["On a rigid slab the saddle has no imaginary mode, so its lowest one is left out of the rates."]}, "run_times": ["a search for a fragment's poses with the learned potential PET-MAD (91 atoms): 661 s on 16 vCPUs (AMD EPYC).", "a search for a step's saddles with the learned potential PET-MAD (91 atoms): 1,345 s on 16 vCPUs (AMD EPYC).", "rev-vdW-DF2 search for a saddle and its ends in our DFT code, with the learned potential PET-MAD choosing the steps, 2 runs (91 atoms): 482 to 790 s each on 16 vCPUs (AMD EPYC).", "rev-vdW-DF2 relaxation of a slab in our DFT code (84 atoms): 35 s on 16 vCPUs (AMD EPYC).", "rev-vdW-DF2 single point on a slab in our DFT code, with a search for lower electronic states, 3 runs (84 to 91 atoms): 18 to 284 s each on 16 vCPUs (AMD EPYC).", "r²SCAN+rVV10 single point on a slab in our DFT code, with a search for lower electronic states, 2 runs (84 to 91 atoms): 126 to 261 s each on 16 vCPUs (AMD EPYC, Intel Xeon).", "optB88-vdW single point on a slab in our DFT code, with a search for lower electronic states, 2 runs (84 to 91 atoms): 29 to 71 s each on 16 vCPUs (AMD EPYC, Intel Xeon).", "RPBE single point on a slab in our DFT code, with a search for lower electronic states, 2 runs (84 to 91 atoms): 28 to 64 s each on 16 vCPUs (AMD EPYC).", "searches for saddles and their ends with a learned potential, and not DFT (91 atoms): 8 s on one shared H100.", "rev-vdW-DF2 force constants of an adsorbate by finite differences in our DFT code, 2 runs (91 atoms): 385 to 685 s each on 16 vCPUs (AMD EPYC, Intel Xeon)."]}